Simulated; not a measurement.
{"formula": "K2ZnSiSe4", "space_group": "Fddd", "property": "lattice thermal conductivity", "of": {"temperature_K": 600}, "method": {"name": "the phonons' Boltzmann equation with three-phonon, four-phonon and isotope scattering, and wave-like tunnelling between branches, on forces from r²SCAN+rVV10", "program": "The DFT code, phono3py 4.13 and FourPhonon 1.3, with our own scripts for the force constants", "known_error": "In our tests near 300 K, some in PBEsol, crystals that were too anharmonic for this method or had imaginary modes came out at 0.3 to 4 times the measured value."}, "notes": ["The crystal is taken as perfectly ordered, and any mixing of its elements on one kind of site, as in a solid solution, would usually lower the conductivity, and greatly if their masses differ widely.", "Wavevectors q are in the reciprocal axes of the conventional cell.", "The remaining notes are on the crystal's structure and ground state.", "The gap in r²SCAN+rVV10 is typically 20 to 30% too narrow, by our tests."], "caution": "Some of these results are doubtful; see the notes after them.", "values": {"conductivity_W_per_m_K": null}, "structure": {"origin_choice": 2, "cell": {"a": 6.023, "b": 13.305, "c": 22.463}, "sites": [["K", "16g", 0.125, 0.125, 0.4412], ["Zn", "8a", 0.125, 0.125, 0.125], ["Si", "8b", 0.125, 0.125, 0.625], ["Se", "32h", 0.1002, 0.278, 0.933]], "relaxed_in": "r²SCAN+rVV10", "starting_structure": "a calculated one from the Alexandria database"}, "ground_state": {"method": "r²SCAN+rVV10", "program": "dft", "energy_above_hull_meV_per_atom": 6, "magnetic_order": "none"}, "notes_on_the_results": {"notes": ["The conductivity isn't settled, since at 600 K the calculated widths of its phonons are on average 14.9% of their frequencies, and we trust this perturbation theory only up to 8%. Without four-phonon scattering, whose calculated rates are unsure once they are so high, the mean width would be 8.2%. The fitted force constants give no imaginary phonon.", "The solution itself came to 0.38 W/(m K), as a mean over directions. That and the figures below may be far off, and count as no values. In our tests, crystals that were too anharmonic mostly came out at 0.4 to 0.9 times their measured conductivities, but CuI at 4 times. The force constants were fitted to the forces in 86 randomly displaced supercells, with Born charges found by perturbation theory with r²SCAN.", "By direction, the solution came to 0.60 W/(m K) along a, 0.23 along b and 0.30 along c.", "The heat capacity is 1.45 MJ/(m³ K). In displacements as large as classical thermal motion's, the cubic forces are 30% of the harmonic ones. The strongest bonds set that figure, which says little of a loosely held atom. Over all the modes, most of which carry little heat, the phonons' widths are on average 14.9% of their frequencies, and would be 8.2% without four-phonon scattering. Four-phonon collisions make 34% of the scattering of those that carry the heat.", "Half of the heat is carried by phonons below 37 cm⁻¹, and nine tenths below 153, in a spectrum that reaches 455 and whose widest gap runs from 242 to 417. Half is carried by free paths of over 1.7 nm, in modes that hold 1.9% of the heat capacity. Half is carried by phonons that are faster than 1.6 km/s, and half by those that live longer than 1.0 ps. These medians follow whichever modes still carry the heat, so more scattering can raise them. Those figures are of the mean over directions. In the worst one, half of the heat is carried by modes that hold 0.34% of the heat capacity, and the carriers' velocities have a median component that way of 1.0 km/s, and their lifetimes a median of 2.1 ps. In the best, those are 2.2%, 1.7 km/s and 0.79 ps.", "By frequency, in steps of 25 cm⁻¹ from zero, the shares of the heat are 37, 21, 15, 4, 5, 6, 3, 2, 1 and 2%, with 4% above 250. By branch, counted from the lowest at each wavevector, the first 6 carry 11, 25, 5, 12, 2 and 4%, and the other 42 together 42%.", "These are the 8 modes with the largest shares of the heat on this mesh of 540 wavevectors, each with its number of equivalent wavevectors, its frequency, speed and lifetime, and their joint share: branch 2 at q = (0, 0, 1/3), ×2, 9 cm⁻¹, 1.7 km/s, 49 ps, 3.8%; branch 4 at q = (1/9, 0, 0), ×2, 23 cm⁻¹, 3.7 km/s, 6.7 ps, 3.4%; branch 2 at q = (1/9, 0, 0), ×2, 11 cm⁻¹, 1.8 km/s, 20 ps, 2.2%; branch 2 at q = (0, 1/5, 1/3), ×4, 11 cm⁻¹, 1.5 km/s, 19 ps, 2.2%; branch 2 at q = (0, 1/5, 0), ×2, 8 cm⁻¹, 1.5 km/s, 37 ps, 2.2%; branch 4 at q = (1/9, 0, 1/3), ×4, 26 cm⁻¹, 2.9 km/s, 4.7 ps, 2.1%; branch 2 at q = (1/9, 1/5, 1/3), ×8, 18 cm⁻¹, 1.8 km/s, 6.1 ps, 1.9%; branch 3 at q = (0, 0, 1/3), ×2, 15 cm⁻¹, 3.0 km/s, 6.7 ps, 1.6%. The modes nearest Γ also stand for the longer waves that the mesh misses, so their shares, and those of the lowest frequencies, depend on the mesh. The four-phonon rates are sampled at random, so the lifetime and share of a mode that is scattered mostly that way can be far off.", "It would be 37% higher without four-phonon scattering, 1% higher with one isotope of each element, and 1% higher by relaxation times. Tunnelling between modes gives 46% of it, or 0.17 W/(m K), which is left out of the shares of the heat above. Our own correction for the longest sound waves, which phono3py's mesh samples poorly, gives 6% of the conductivity. In grains of 100 nm, whose walls scatter every phonon, it is 0.36 W/(m K), or 95% as much. That includes 0.17 W/(m K) of tunnelling, which was calculated again with the walls' scattering added to the modes' widths. Of the heat in those grains, tunnelling aside, half is carried below 43 cm⁻¹ and nine tenths below 154, and the lowest three branches carry 37%. With tunnelling, the conductivity within such a grain is 0.58 W/(m K) along a, 0.22 along b and 0.28 along c. Tunnelling isn't calculated again for the mean values without four-phonon scattering and with one isotope of each element, but is held at 0.17 W/(m K).", "By the fitted force constants, the lowest optical mode at Γ is 14 cm⁻¹, with 60% of its kinetic energy on Se and 38% on K; and the lowest mode of the waves that double the cell, at the zone-boundary point q = (0, 0, 1), is 18 cm⁻¹, with 66% of its kinetic energy on Se, 15% on Zn and 14% on K. Under 40 cm⁻¹ the fit can be off by tens of cm⁻¹, and can hide a weak instability. A mode can be low because its atoms are heavy, so these shares needn't show which atom is held most loosely.", "At 600 K its phonons are strongly damped. Heat then also shifts their frequencies, which is left out, and can change the value by a third or more.", "In its harmonic spectrum, by frozen waves, a mode at Γ or on the zone's boundary is too soft, beside the calculation's noise, to be sure of its frequency or that it's real."]}, "run_times": {"this_property": ["Drawing of randomly displaced supercells: 1 s on 4 vCPUs (AMD EPYC).", "r²SCAN+rVV10 single point, 90 runs: from 7 s (48 atoms, 6 k-points) to 65 s (80 atoms, 6 k-points) on 16 vCPUs, summing to 42 min.", "r²SCAN DFPT permittivity and Born charges with their ground state (16 atoms, 20 k-points, further k-points of its own for the field's response): 35 s on 16 vCPUs (Intel Xeon).", "phono3py and FourPhonon, phonon Boltzmann transport with three-phonon scattering and randomly sampled four-phonon processes, after a fit of force constants to given forces (16 atoms, 540 three-phonon q-points): 4.3 min on 16 vCPUs (AMD EPYC).", "Together these used 13 vCPU-hours."]}}